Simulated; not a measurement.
{"formula": "MgNiMoO(PO4)2", "space_group": "Pnma", "property": "electric field gradients and quadrupole couplings", "method": {"name": "r²SCAN+U (U = 2.4 eV on Ni and 2.7 eV on Mo)", "program": "our DFT code", "known_error": "In our tests on 74 crystals, none a known magnet or with a U, 83 quadrupole couplings lay typically 10% from the measured ones, but small ones can be far off, and in four salts with nearly degenerate d orbitals Fe's Mössbauer splittings were mostly 1.6 to 3 times too large."}, "notes": ["The gradients are for atoms at rest. Vzz is the tensor's principal value of largest size. A coupling is the size of eQVzz/h, for the isotope's tabulated quadrupole moment Q (Stone, IAEA, INDC(NDS)-0833, 2021). A site's number counts its element's sites in the structure's order.", "The gradient at Ni is less sure than the known error says. In our repeats of gradients over 0.3 × 10²¹ V/m² that passed our other checks, our DFT code's and VASP's sizes differed by over a quarter at 17 of 48 sites of Ni and 12 of 44 of Ir, against 4% of all others.", "The gradients are those of the magnetic state, whose order, uneven filling of the orbitals or slight distortion can give a site a gradient or an asymmetry that the structure's symmetry forbids. Where it makes a site's atoms differ, the largest is given. An NQR line leaves out the hyperfine field of that order, which would split it.", "The remaining notes are on the crystal's structure and ground state.", "The gap in r²SCAN+U may be too narrow, but a U on Mo or W can also open a gap in a crystal that is really a metal.", "r²SCAN+U can choose the wrong magnetic order, or give one to a crystal that really has none."], "caution": "Some of these results are doubtful; see the notes after them.", "values": {"sites": {"Mg": {"Vzz_1e21_V_per_m2": 0.82, "asymmetry": 0.36, "Vzz_axis": "towards a neighbouring O", "isotope": "25Mg", "quadrupole_coupling_size_MHz": 3.95, "highest_NQR_line_MHz": 1.16}, "Ni": {"Vzz_1e21_V_per_m2": 1.0, "asymmetry": 0.29, "isotope": "61Ni", "quadrupole_coupling_size_MHz": 3.92, "highest_NQR_line_MHz": 1.99}, "Mo": {"Vzz_1e21_V_per_m2": -14.4, "asymmetry": 0.66, "isotope": "95Mo", "quadrupole_coupling_size_MHz": 7.65, "highest_NQR_line_MHz": 2.14}, "P1": {"Vzz_1e21_V_per_m2": -2.24, "asymmetry": 0.63}, "P2": {"Vzz_1e21_V_per_m2": 1.42, "asymmetry": 0.68}, "O1": {"Vzz_1e21_V_per_m2": 10.5, "asymmetry": 0.3, "isotope": "17O", "quadrupole_coupling_size_MHz": 6.48, "highest_NQR_line_MHz": 1.91}, "O2": {"Vzz_1e21_V_per_m2": 4.1, "asymmetry": 0.34, "isotope": "17O", "quadrupole_coupling_size_MHz": 2.54, "highest_NQR_line_MHz": 0.745}, "O3": {"Vzz_1e21_V_per_m2": -9.38, "asymmetry": 0.61, "isotope": "17O", "quadrupole_coupling_size_MHz": 5.81, "highest_NQR_line_MHz": 1.64}, "O4": {"Vzz_1e21_V_per_m2": -8.22, "asymmetry": 0.97, "isotope": "17O", "quadrupole_coupling_size_MHz": 5.09, "highest_NQR_line_MHz": 1.35}, "O5": {"Vzz_1e21_V_per_m2": 8.43, "asymmetry": 0.92, "isotope": "17O", "quadrupole_coupling_size_MHz": 5.22, "highest_NQR_line_MHz": 1.4}, "O6": {"Vzz_1e21_V_per_m2": 9.07, "asymmetry": 0.55, "isotope": "17O", "quadrupole_coupling_size_MHz": 5.61, "highest_NQR_line_MHz": 1.6}, "O7": {"Vzz_1e21_V_per_m2": 8.04, "asymmetry": 0.8, "isotope": "17O", "quadrupole_coupling_size_MHz": 4.98, "highest_NQR_line_MHz": 1.36}}}, "structure": {"cell": {"a": 13.996, "b": 6.416, "c": 7.43}, "sites": [["Mg", "4c", 0.1969, 0.25, 0.0515], ["Ni", "4a", 0, 0, 0], ["Mo", "4c", 0.1185, 0.25, 0.6405], ["P", "4c", 0.3137, 0.25, 0.6315], ["P", "4c", 0.4239, 0.25, 0.15], ["O", "4c", 0.0036, 0.25, 0.4918], ["O", "4c", 0.0698, 0.25, 0.878], ["O", "4c", 0.2377, 0.25, 0.479], ["O", "4c", 0.2484, 0.25, 0.8008], ["O", "4c", 0.4707, 0.25, 0.3352], ["O", "8d", 0.13, 0.5448, 0.1256], ["O", "8d", 0.1436, 0.5659, 0.6242]], "relaxed_in": "r²SCAN+U (U = 2.4 eV on Ni and 2.7 eV on Mo)", "starting_structure": "a calculated one from the Materials Project"}, "ground_state": {"method": "r²SCAN+U", "program": "our DFT code", "energy_above_hull_meV_per_atom": 67, "magnetic_order": "ferrimagnetic"}, "notes_on_the_results": {"notes": ["Where the asymmetry is near 1, Vzz's sign and axis say little.", "The remaining notes are on the crystal's structure and ground state.", "The electrons with a U may settle in several states, and this is the lowest that a search found in this cell."]}, "run_times": {"this_property": ["Our DFT code, r²SCAN+U single point with electric field gradients (56 atoms, 64 k-points, spin-polarised): 82 s on 16 vCPUs (AMD EPYC)."]}}